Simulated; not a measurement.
{"series": "Rh(CH2CHCH2)(CO)2* → Rh(CH2CHCH2)(CO)* + CO*, on the clean faces of conductors", "what_changes": "the face", "about": "These values are gathered from the members' own records, and the series may have further members that aren't given here. A pair of members is compared in the methods that have both. The methods disagree on it if two put it in opposite orders, each by more than any stated margin, and it's otherwise too close to tell if one is within that margin. Signs are counted likewise. A percentage is null where the mean size is within the margin. Agreement between methods doesn't show that they're right.", "quantities": [{"quantity": "the reaction's energy, in eV", "methods_and_checks": ["Plane-wave PAW DFT. rev-vdW-DF2 made the structures and vibrations, from starts that learned potentials proposed, and r²SCAN+rVV10, optB88-vdW and RPBE are single points on those structures. optB88-vdW is close kin to rev-vdW-DF2, so their agreement shows little, and RPBE has no dispersion, so it binds large fragments too weakly. A star marks what is adsorbed. Each fragment is alone in its cell on a clean face, where a film that grows is crowded and rough. Energies are electronic, with no zero-point energy unless they say so. Against 9 binding energies of H, O and small molecules on Ru, Rh and Ir, derived from measurements, the mean absolute error was 0.33 eV (29% of the mean size) in rev-vdW-DF2, 0.49 (43%) in r²SCAN+rVV10, 0.33 (29%) in optB88-vdW and 0.29 (25%) in RPBE. In rev-vdW-DF2, all of them were too strong. RPBE's error is mostly that of NH₃ and two alkanes, which it binds too weakly or not at all. In rev-vdW-DF2, 7 differences between them of over 0.2 eV (0.61 on average) were 25% off, and 100% had the right sign. So rev-vdW-DF2 missed our pass mark (0.2 eV and 25%, with differences under 50% off and 85% right in sign). Trends between faces are barely tested. No measured case had a halogen, a precursor or a large ligand, or was on Mo or a compound. In all 26 whole reactions that were checked against tabulated enthalpies (of metal halides, carbonyls and RuO₄), all four methods put the way from the gaseous precursor to the film too far uphill, by a mean 1.6 to 1.9 eV a molecule (47% to 57% of the mean size). Their spread doesn't show this error, and how it's shared among the steps is unknown."], "members": [{"member": "MnP-type RhSi(011)", "rev-vdW-DF2": -0.21, "r²SCAN+rVV10": -0.16, "optB88-vdW": -0.3, "RPBE": -0.4}, {"member": "Rh(100)", "rev-vdW-DF2": -0.24, "r²SCAN+rVV10": -0.26, "optB88-vdW": -0.27, "RPBE": -0.25}, {"member": "Rh(111)", "rev-vdW-DF2": -0.11, "r²SCAN+rVV10": -0.1, "optB88-vdW": -0.07, "RPBE": -0.14}, {"member": "Rh(211)", "rev-vdW-DF2": -0.39, "r²SCAN+rVV10": -0.43, "optB88-vdW": -0.39, "RPBE": -0.48}, {"member": "RhAl(110)", "rev-vdW-DF2": -0.41, "r²SCAN+rVV10": -0.46, "optB88-vdW": -0.42, "RPBE": -0.52}], "agreement": {"margin": 0.05, "all methods but RPBE": {"on_each_member's_sign": {"agree": 5, "disagree": 0}, "on_each_pair's_order": {"agree": 8, "disagree": 0, "too_close_to_tell": 2}}, "all methods": {"on_each_member's_sign": {"agree": 5, "disagree": 0}, "on_each_pair's_order": {"agree": 8, "disagree": 1, "too_close_to_tell": 1}}, "r²SCAN+rVV10 against rev-vdW-DF2": {"on_each_member's_sign": {"agree": 5, "disagree": 0}, "on_each_pair's_order": {"agree": 8, "disagree": 0, "too_close_to_tell": 2}, "mean_difference": -0.01, "mean_absolute_difference_as_percent_of_the_mean_size": 12.5, "mean_absolute_difference_in_changes_between_members_as_percent_of_their_mean_size": 32.1}, "optB88-vdW against rev-vdW-DF2": {"on_each_member's_sign": {"agree": 5, "disagree": 0}, "on_each_pair's_order": {"agree": 8, "disagree": 0, "too_close_to_tell": 2}, "mean_difference": -0.018, "mean_absolute_difference_as_percent_of_the_mean_size": 12.5, "mean_absolute_difference_in_changes_between_members_as_percent_of_their_mean_size": 37.2}, "RPBE against rev-vdW-DF2": {"on_each_member's_sign": {"agree": 5, "disagree": 0}, "on_each_pair's_order": {"agree": 8, "disagree": 0, "too_close_to_tell": 2}, "mean_difference": -0.086, "mean_absolute_difference_as_percent_of_the_mean_size": 31.6, "mean_absolute_difference_in_changes_between_members_as_percent_of_their_mean_size": 56.4}}}, {"quantity": "the barrier, as the rise from the reactants to the highest of them, the top and the products, in eV", "methods_and_checks": ["Plane-wave PAW DFT. rev-vdW-DF2 made the structures and vibrations, from starts that learned potentials proposed, and r²SCAN+rVV10, optB88-vdW and RPBE are single points on those structures. optB88-vdW is close kin to rev-vdW-DF2, so their agreement shows little, and RPBE has no dispersion, so it binds large fragments too weakly. A star marks what is adsorbed. Each fragment is alone in its cell on a clean face, where a film that grows is crowded and rough. Energies are electronic, with no zero-point energy unless they say so. Against 15 barriers of small molecules on Ru, Rh, Ir and NiAl, derived from measurements (three are those of functionals that match molecular beams, one of them RPBE), the mean absolute error was 0.41 eV (46% of the mean size) in rev-vdW-DF2, 0.50 (55%) in r²SCAN+rVV10, 0.35 (39%) in optB88-vdW and 0.16 (18%) in RPBE. On average rev-vdW-DF2 put the 7 from the gas 0.56 eV (77%) too low, the 5 splittings on the surface 0.29 eV (31%) too low and the 3 recombinations 0.28 eV (22%) too high. In rev-vdW-DF2, 29 differences between them of over 0.2 eV (0.87 on average) were 58% off, and 86% had the right sign. So rev-vdW-DF2 missed our pass mark (0.2 eV and 25%, with differences under 50% off and 85% right in sign). RPBE met it. Trends between faces are barely tested. No measured case had a halogen, a precursor or a large ligand, or was on Mo or a silicide. In all 26 whole reactions that were checked against tabulated enthalpies (of metal halides, carbonyls and RuO₄), all four methods put the way from the gaseous precursor to the film too far uphill, by a mean 1.6 to 1.9 eV a molecule (47% to 57% of the mean size). Their spread doesn't show this error, and how it's shared among the steps is unknown."], "members": [{"member": "MnP-type RhSi(011)", "note": "The Rh–C distance is already 2.80 Å in the minimum before this saddle, which is past what counts as a bond.", "rev-vdW-DF2": 0.5, "r²SCAN+rVV10": 0.57, "optB88-vdW": 0.42, "RPBE": 0.41}, {"member": "Rh(100)", "note": "On PET-MAD the molecule broke as it landed in 22 of 112 tries, so it probably also has a faster way to split than this one.", "rev-vdW-DF2": 0.15, "r²SCAN+rVV10": 0.14, "optB88-vdW": 0.09, "RPBE": 0.08}, {"member": "Rh(111)", "rev-vdW-DF2": 0.25, "r²SCAN+rVV10": 0.24, "optB88-vdW": 0.26, "RPBE": 0.22}, {"member": "Rh(211)", "rev-vdW-DF2": 0.11, "r²SCAN+rVV10": 0.13, "optB88-vdW": 0.06, "RPBE": 0.05}, {"member": "RhAl(110)", "rev-vdW-DF2": 0.28, "r²SCAN+rVV10": 0.27, "optB88-vdW": 0.26, "RPBE": 0.2}], "agreement": {"margin": 0.05, "all methods but RPBE": {"on_each_member's_sign": {"agree": 5, "disagree": 0}, "on_each_pair's_order": {"agree": 8, "disagree": 0, "too_close_to_tell": 2}}, "all methods": {"on_each_member's_sign": {"agree": 4, "disagree": 0, "too_close_to_tell": 1}, "on_each_pair's_order": {"agree": 8, "disagree": 0, "too_close_to_tell": 2}}, "r²SCAN+rVV10 against rev-vdW-DF2": {"on_each_member's_sign": {"agree": 5, "disagree": 0}, "on_each_pair's_order": {"agree": 8, "disagree": 0, "too_close_to_tell": 2}, "mean_difference": 0.012, "mean_absolute_difference_as_percent_of_the_mean_size": 9.3, "mean_absolute_difference_in_changes_between_members_as_percent_of_their_mean_size": 20.9}, "optB88-vdW against rev-vdW-DF2": {"on_each_member's_sign": {"agree": 5, "disagree": 0}, "on_each_pair's_order": {"agree": 8, "disagree": 0, "too_close_to_tell": 2}, "mean_difference": -0.04, "mean_absolute_difference_as_percent_of_the_mean_size": 17.1, "mean_absolute_difference_in_changes_between_members_as_percent_of_their_mean_size": 24.2}, "RPBE against rev-vdW-DF2": {"on_each_member's_sign": {"agree": 4, "disagree": 0, "too_close_to_tell": 1}, "on_each_pair's_order": {"agree": 8, "disagree": 0, "too_close_to_tell": 2}, "mean_difference": -0.066, "mean_absolute_difference_as_percent_of_the_mean_size": 25.6, "mean_absolute_difference_in_changes_between_members_as_percent_of_their_mean_size": 15.4}}}]}